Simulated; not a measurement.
{"formula": "RbLiHfS3", "space_group": "Cmcm", "property": "point defect", "of": {"defect": "Nb on Hf's site"}, "method": {"name": "HSE06 supercell at one k-point, with the atoms held where r²SCAN left them after a search in PBEsol, and corrected for its size", "program": "VASP 6.6.1, with our DFT code for the band gap and the permittivities, and pydefect 0.10.1 for the correction"}, "notes": ["Charges from +1 to −3 were calculated, in a supercell of 60 atoms whose images lie 10.0 Å apart. There, at one mean-value k-point, away from Γ, VASP relaxed 21 defect structures with PBEsol, and then, with r²SCAN, the best at each charge that the defect held. A relaxation stops, often at its first step in the second functional, once it is predicted to gain under 4 meV more in the first or 8 meV in the second, and that gain is counted. One that runs out of steps may have up to 50 meV left. The size correction (after Kumagai and Oba) uses a static permittivity of 7 to 42 by axis.", "Where Nb has a partly filled d or f shell, its levels are less sure, since its structures and spins come from semilocal functionals, and a hybrid too can misplace such a shell.", "Each charge's spin was chosen at a k-point that splits degenerate levels, and in PBEsol unless another came close there, so a higher one may be the true one. Only the nearest neighbours are listed, so longer bonds may be left out.", "The remaining notes are on the crystal's structure and ground state.", "The gap in r²SCAN is typically 20 to 30% too narrow, by our tests."], "caution": "Some of these results are doubtful; see the notes after them.", "values": {"host_band_gap_eV": 2.51, "stable_charges": [1, 0, -1], "transition_levels": [{"charges": "+1/0", "above_valence_band_eV": 1.32, "below_conduction_band_eV": 1.2}, {"charges": "0/-1", "above_valence_band_eV": 1.81, "below_conduction_band_eV": 0.7}]}, "structure": {"cell": {"a": 3.789, "b": 14.504, "c": 9.967}, "sites": [["Rb", "4c", 0, 0.2624, 0.25], ["Li", "4c", 0, 0.5432, 0.25], ["Hf", "4a", 0, 0, 0], ["S", "4c", 0, 0.9517, 0.25], ["S", "8f", 0, 0.3837, 0.5433]], "relaxed_in": "r²SCAN", "starting_structure": "a calculated one, made by putting other elements into a structure from the Materials Project or the Crystallography Open Database and relaxing it with the learned potential PET-OMat"}, "ground_state": {"method": "r²SCAN", "program": "our DFT code", "energy_above_hull_meV_per_atom": 6, "magnetic_order": "none"}, "notes_on_the_results": {"notes": ["VASP then ran HSE06 on four of the defect's structures and on the perfect cell, with the atoms held. Those are the states that were stable in r²SCAN or might become so, with any other spin that lay lowest in PBEsol but that neither of the two could hold, and the hybrid hasn't tested any other charge. The valence-band top is the perfect cell's highest level, moved by r²SCAN's step from its k-point to the true top, and the gap of 2.5 eV is HSE06's by our DFT code. These values leave out spin–orbit coupling, which narrows the ground state's gap by 0.02 eV.", "As the Fermi level rises through the gap, the defect's charge goes from +1 to 0, then −1. (+1/0) lies 1.32 eV above the valence-band top and 1.20 eV below the conduction-band bottom. (0/−1) lies 1.81 eV above the valence-band top and 0.70 eV below the conduction-band bottom.", "Counting from the valence-band top, the study from r²SCAN's energies, in the same gap, has (+1/0) at 1.43 eV; (0/−1) at 1.86 eV; (−1/−2) at 2.46 eV.", "At a charge of +1, it has 6 S at 2.34 to 2.80 Å, where Hf had 6 S at 2.58 Å. At a charge of 0, with one unpaired electron and 89% of the atoms' spin on one Nb, it has 6 S at 2.38 to 2.76 Å, where Hf had 6 S at 2.58 Å. At a charge of −1, with two unpaired electrons and 88% of the atoms' spin on one Nb, it has 6 S at 2.61 Å and 4 Li at 3.17 Å, where Hf had 6 S at 2.58 Å and 4 Li at 3.19 Å.", "HSE06 often makes so wide a gap too narrow, by a few tenths of an eV or, in the widest, by over 2 eV, so levels may lie further from one edge or both than is given, and one just inside the true gap may be missed.", "Another form of this crystal is 2 meV per atom lower, so this one may be unstable to a distortion that this supercell can't hold."], "on_the_method": {"known_error": "Twenty donors' levels were 0.13 eV from measured ones on average, but the eight deeper than 0.1 eV were 0.3 off and the worst 1.2."}}, "run_times": {"this_property": ["Our DFT code, r²SCAN single point (12 atoms, 48 k-points): 9 s on 4 vCPUs (AMD EPYC).", "Our DFT code, HSE06 single point with band energies (12 atoms, 48 k-points, bands at 3 k-points): 77 s on 16 vCPUs (AMD EPYC).", "Our DFT code, r²SCAN single point with band energies (12 atoms, 80 k-points, bands at 4 k-points): 11 s on 4 vCPUs (AMD EPYC).", "Our DFT code, r²SCAN DFPT Γ-point phonons, permittivity and Born charges with their ground state (12 atoms, 81 k-points, 375-point k-mesh for the density and further k-points of its own for the field's response): 87 s on 16 vCPUs (AMD EPYC).", "pydefect, finite-size charge corrections, 24 runs: 2 to 4 s each on 4 vCPUs (Intel Xeon), summing to 52 s.", "Its runs, timed or not, include those on the perfect crystal, and the semilocal search for the defect's structures."]}}